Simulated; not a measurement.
{"material": "I4₁/amd Sn(100) on P6₃/mmc Co(0001)", "family": "joints between two conductors", "design": {"substrate": "Co", "film": "Sn", "fit": 1}, "method": "One abrupt interface between two stoichiometric slabs in vacuum, at 0 K, with the film strained to the substrate. Indices are on the axes of each space group's standard setting. Each crystal was relaxed beforehand in r²SCAN+rVV10 in VASP. The learned potential PET-MAD ranked its faces and endings, and with D3 chose the arrangement, and but for magnetic metals and some other magnets set the film's thinning and inner displacements and each slab's far face, which DFT holds as they are. r²SCAN+rVV10 in our DFT code (PAW, 480 eV, dipole correction) relaxed up to 6 Å on each side of the interface, and the same atoms of each slab alone, for up to three pairs of endings. The values are those of the pair with the highest work of separation less the cost of its two cuts, which is the potential's less what the bare slabs gain in DFT.", "check_against_measurements": {"summary": "The works were compared with published values for 30 pairs. The 6 pairs of solid elements, whose values rest on estimated surface energies, were 0.27 J/m² off (root mean square), but the 24 of a metal on a carbide, nitride or boride, mostly measured as liquid drops and then raised by 28% (the median by which the solid metals' calculated surface energies exceed their liquids' measured surface tensions), were 1.3 J/m² too high on average, and their differences hardly beat predicting none (1.15 against 1.26 J/m²). The work functions of 41 faces, nearly all of elements, were 0.31 eV off, and 0.11 eV too low on average. Works between other compounds, and the distance, are unchecked. About a fifth of the library was added after this comparison: most of its magnets, ordered alloys and semimetals, every crystal of over 24 atoms, and those with Pr, Nd or a noble gas.", "properties": {"work of separation": {"bar": "missed, with an error in a change of 1.18 J/m², against a bar of 0.45 and 1.44 for predicting no change", "least_change_taken_as_resolved": "1.45 J/m²"}, "contact potential": {"bar": "missed, with an error in a change of 0.41 eV, against a bar of 0.30 and 0.82 for predicting no change", "least_change_taken_as_resolved": "0.45 eV"}}}, "warnings": ["Nothing tests how far the two crystals would react in time, or whether this interface could be grown. Other faces, endings or oxygen contents can give very different values."], "caution": "Some of these results are doubtful; see the notes after them.", "substrate": {"formula": "Co", "space_group": "P6_3/mmc", "lattice_lengths_A": [2.466, 2.466, 4.003], "face": "(0001)", "cells_in_the_ending": 1, "outer_planes_before_relaxing": "Co, Co at 2.0 Å", "bare_work_function_eV": 5.07}, "film": {"formula": "Sn", "space_group": "I4_1/amd", "lattice_lengths_A": [5.836, 5.836, 3.185], "face": "(100)", "cells_in_the_ending": 1, "outer_planes_before_relaxing": "Sn₂, Sn₂ at 2.9 Å", "note": "The lattice lengths are the unstrained crystal's, and the bare levels the strained film's.", "bare_work_function_eV": 4.14}, "fit": "2 cells of Sn(100) on 7 of Co(0001), with [01-1] along [5-4-10], in 36.9 Å² and 58 atoms; the film is strained by +2.4% and −3.2% in the plane and +1.2% along its normal", "values": {"work_of_separation_J_per_m2": 2.5, "shortest_distance_across_A": 2.53, "contact_potential_eV": -0.93}, "standard_errors": {}, "definitions": {"work_of_separation_J_per_m2": "The energy to part the interface into two relaxed slabs, with the film still strained.", "shortest_distance_across_A": "The shortest distance between an atom of the substrate and one of the film.", "contact_potential_eV": "The film's work function less the substrate's, on the bare faces that join."}, "search": ["the learned potential PET-MAD, with D3's dispersion, relaxed 32 placings, and has a work of separation of 3.33 J/m² for this one", "Co ends, before relaxing and in one cell of its face, in Co, Co at 2.0 Å", "Sn ends, before relaxing and in one cell of its face, in Sn₂, Sn₂ at 2.9 Å", "the potential has no spin, and was given Ni in place of Co", "in the search, ferromagnetic Co kept its bulk's structure throughout"], "other_endings": [], "bonding": "shortest distance across 2.53 Å (Sn–Co, the film's atom first); contacts within 1.17 times their covalent radii and 0.7 Å of both atoms' shortest: Sn–Co 32.5 per nm² at 2.53–2.89 Å", "structure": {"cell_A": [[-1.233, 6.408, 0.0], [-4.933, -4.272, 0.0], [0.0, 0.0, 34.56]], "symbols": "Co Co Co Co Co Co Co Co Co Co Co Co Co Co Co Co Co Co Co Co Co Co Co Co Co Co Co Co Co Co Co Co Co Co Co Co Co Co Co Co Co Co Sn Sn Sn Sn Sn Sn Sn Sn Sn Sn Sn Sn Sn Sn Sn Sn", "substrate_atoms": 42, "positions_from_the_learned_potential_A": [[-3.7, -0.71, 6.73], [-2.47, -1.42, 8.73], [-3.7, -0.71, 10.73], [-2.47, -1.42, 12.73], [-3.7, -0.71, 14.73], [-2.47, -1.42, 16.73], [-4.93, 1.42, 6.73], [-3.7, 0.71, 8.73], [-4.93, 1.42, 10.73], [-3.7, 0.71, 12.73], [-4.93, 1.42, 14.73], [-3.7, 0.71, 16.73], [-2.47, 1.42, 6.73], [-1.23, 0.71, 8.73], [-2.47, 1.42, 10.73], [-1.23, 0.71, 12.73], [-2.47, 1.42, 14.73], [-1.23, 0.71, 16.73], [-3.7, 3.56, 6.73], [-2.47, 2.85, 8.73], [-3.7, 3.56, 10.73], [-2.47, 2.85, 12.73], [-3.7, 3.56, 14.73], [-2.47, 2.85, 16.73], [-4.93, -2.85, 6.73], [-4.93, 2.85, 8.73], [-4.93, -2.85, 10.73], [-4.93, 2.85, 12.73], [-4.93, -2.85, 14.73], [-4.93, 2.85, 16.73], [-1.23, 3.56, 6.73], [-4.93, -1.42, 8.73], [-1.23, 3.56, 10.73], [-4.93, -1.42, 12.73], [-1.23, 3.56, 14.73], [-4.93, -1.42, 16.73], [-1.23, -0.71, 6.73], [-1.23, 4.98, 8.73], [-1.23, -0.71, 10.73], [-1.23, 4.98, 12.73], [-1.23, -0.71, 14.73], [-1.23, 4.98, 16.73], [-1.94, -1.11, 27.83], [-2.37, 2.26, 27.83], [-2.6, 2.04, 24.87], [-1.7, -0.91, 24.87], [-2.03, -1.11, 21.89], [-2.3, 2.31, 21.89], [-2.65, 1.89, 18.92], [-1.53, -1.05, 18.92], [-4.4, -3.25, 27.83], [-4.83, 0.12, 27.83], [-5.07, -0.09, 24.87], [-4.16, -3.04, 24.87], [-4.39, -3.33, 21.9], [-4.84, 0.12, 21.89], [-4.94, 0.01, 18.88], [-4.41, -2.89, 18.92]], "relaxed_positions_A": [[-3.7, -0.71, 6.73], [-2.47, -1.42, 8.73], [-3.7, -0.71, 10.73], [-2.47, -1.42, 12.69], [-3.71, -0.71, 14.75], [-2.5, -1.44, 16.67], [-4.93, 1.42, 6.73], [-3.7, 0.71, 8.73], [-4.93, 1.42, 10.73], [-3.7, 0.72, 12.69], [-4.93, 1.42, 14.75], [-3.69, 0.71, 16.71], [-2.47, 1.42, 6.73], [-1.23, 0.71, 8.73], [-2.47, 1.42, 10.73], [-1.23, 0.71, 12.7], [-2.46, 1.43, 14.77], [-1.23, 0.72, 16.79], [-3.7, 3.56, 6.73], [-2.47, 2.85, 8.73], [-3.7, 3.56, 10.73], [-2.46, 2.85, 12.69], [-3.7, 3.57, 14.71], [-2.47, 2.89, 16.66], [-4.93, -2.85, 6.73], [-4.93, 2.85, 8.73], [-4.93, -2.85, 10.73], [-4.94, 2.85, 12.69], [-4.94, -2.85, 14.77], [-4.89, 2.83, 16.66], [-1.23, 3.56, 6.73], [-4.93, -1.42, 8.73], [-1.23, 3.56, 10.73], [-4.93, -1.43, 12.69], [-1.23, 3.57, 14.75], [-4.94, -1.42, 16.71], [-1.23, -0.71, 6.73], [-1.23, 4.98, 8.73], [-1.23, -0.71, 10.73], [-1.24, 4.98, 12.69], [-1.23, -0.7, 14.78], [-1.24, 4.99, 16.7], [-1.93, -1.12, 27.86], [-2.37, 2.25, 27.86], [-2.6, 2.04, 24.9], [-1.7, -0.92, 24.9], [-2.05, -1.14, 21.92], [-2.27, 2.35, 21.92], [-2.67, 1.91, 18.98], [-1.53, -1.04, 18.98], [-4.4, -3.25, 27.86], [-4.83, 0.11, 27.86], [-5.07, -0.1, 24.9], [-4.16, -3.05, 24.9], [-4.4, -3.37, 21.92], [-4.82, 0.12, 21.93], [-4.94, 0.02, 18.98], [-4.39, -2.88, 18.98]], "largest_force_eV_per_A": 0.034}, "notes_on_the_results": {"warnings": ["In the joined cell, through much of the slab of Sn, some distances between neighbours have changed by about 0.3 Å beyond any strain, so it may no longer have the structure that is named."]}, "run_times": ["structure search with the learned potential PET-MAD and D3 (58 atoms): 61 s on 16 vCPUs (AMD EPYC).", "r²SCAN+rVV10 relaxation of a slab in our DFT code, 3 runs (16 to 58 atoms): 26 to 411 s each on 16 vCPUs (AMD EPYC, Intel Xeon).", "r²SCAN+rVV10 single point of a slab in our DFT code, 3 runs (16 to 58 atoms): 11 to 389 s each on 16 vCPUs (AMD EPYC)."]}